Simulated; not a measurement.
{"formula": "Ca3Zn3Al2", "space_group": "Pnma", "property": "plasma frequency and Fermi velocity", "method": {"name": "r²SCAN", "program": "The DFT code and BoltzTraP2 26.3.1", "known_error": "In our tests on 28 metals, its plasma frequencies missed the measured ones by 13% in the median and were mostly too high, most of all in the magnets Fe and FeSn, at 1.7 and 2.6 times the measured."}, "notes": ["BoltzTraP2 interpolated the bands from 2496 irreducible k-points. The sums over the Fermi surface are at 300 K, without spin–orbit coupling. The plasma frequency is Drude's, unscreened. All electrons are taken to have one mean free path λ, which isn't calculated. Correlations that make electrons heavier are left out."], "values": {"plasma_frequency_eV": 2.4, "rms_fermi_velocity_1e5_m_per_s": 2.95, "resistivity_times_mean_free_path_1e-16_ohm_m2": 27.4, "lowest_plasma_frequency_eV": 2.4, "highest_plasma_frequency_eV": 2.41, "resistivity_times_mean_free_path_along_best_axis_1e-16_ohm_m2": 26.4, "resistivity_times_mean_free_path_along_worst_axis_1e-16_ohm_m2": 29.4}, "structure": {"cell": {"a": 8.352, "b": 14.92, "c": 5.978}, "sites": [["Ca", "4c", 0.1979, 0.25, 0.1133], ["Ca", "8d", 0.0514, 0.1078, 0.623], ["Zn", "4c", 0.3528, 0.25, 0.603], ["Zn", "8d", 0.1953, 0.0391, 0.1297], ["Al", "8d", 0.0932, 0.5955, 0.8906]], "relaxed_in": "r²SCAN", "starting_structure": "a calculated one from the Alexandria database"}, "ground_state": {"method": "r²SCAN", "program": "dft", "energy_above_hull_meV_per_atom": 46, "magnetic_order": "none"}, "notes_on_the_results": {"notes": ["The plasma frequency is 2.41 eV along c, 2.40 along b and 2.40 along a, with a root mean square of 2.40. On their own k-mesh, these sums have 0.59 states per eV and atom at the Fermi level.", "The resistivity times λ is 26.4 × 10⁻¹⁶ Ω m² along a, 26.7 along c and 29.4 along b, with a harmonic mean of 27.4."]}, "run_times": {"this_property": ["r²SCAN single point with band energies, 13 runs (32 atoms, 60 k-points): from 52 s (bands at 64 k-points) to 5.0 min (bands at 832 k-points) on 16 vCPUs, summing to 35 min.", "BoltzTraP2, band interpolation and Boltzmann transport, 6 runs (32 atoms, 14 bands): from 2 s (150 irreducible k-points) to 40 s (2,496 irreducible k-points) on 4 vCPUs (AMD EPYC), summing to 58 s.", "Together these used 9.4 vCPU-hours."]}}